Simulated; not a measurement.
{"formula": "La4FeSb2Se10", "space_group": "Pbcm", "property": "a calculation that gave no result", "of": "relaxed structure and ground state", "method": {"name": "optB88-vdW", "program": "VASP 6.6.1", "in_general": "The crystal is relaxed with density functional theory in VASP, a plane-wave PAW code, using optB88-vdW, a nonlocal van der Waals functional, with spin. DFT starts from a learned potential's guess (PET-MAD or PET-OMat) where that lies near the starting structure, and from the starting structure too where the guess goes far. A few collinear magnetic orders are tried wherever a moment survives, and the relaxation keeps the starting symmetry unless such an order lowers it. All this is at 0 K, for perfectly ordered crystals, without zero-point energy, spin–orbit coupling or a Hubbard U. VASP gives the energies, forces and stresses, and our own optimiser moves the atoms and the cell, with the stress corrected for the finite cutoff."}, "notes": ["Its times may leave out other runs that it had begun."], "structure": {"relaxed_in": null, "starting_structure": "a measured one from the Crystallography Open Database", "before_relaxation": {"space_group": "Pbcm", "cell": {"a": 15.596, "b": 7.869, "c": 13.96}, "sites": [["La", "4c", 0.1208, 0.25, 0], ["La", "4c", 0.6236, 0.25, 0], ["La", "4d", 0.188, 0.6262, 0.25], ["La", "4d", 0.4354, 0.371, 0.25], ["Fe", "4c", 0.3764, 0.25, 0], ["Sb", "4d", 0.034, 0.9507, 0.25], ["Sb", "4d", 0.2842, 0.0493, 0.25], ["Se", "4d", 0.1292, 0.2439, 0.25], ["Se", "4d", 0.3706, 0.7579, 0.25], ["Se", "8e", 0.0444, 0.5813, 0.1029], ["Se", "8e", 0.207, 0.5836, 0.6026], ["Se", "8e", 0.2885, 0.0756, 0.6027], ["Se", "8e", 0.4652, 0.0824, 0.1061]]}}, "notes_on_the_results": {"notes": ["It was stopped before it finished."]}, "run_times": {"this_calculation": ["The learned potential PET-OMat, first guess at the structure, which DFT may not use (68 atoms): 9 s on 4 vCPUs (AMD EPYC).", "VASP, optB88-vdW single point (68 atoms, 4 k-points, spin-polarised, light settings): 4.4 h on 32 vCPUs (AMD EPYC).", "The learned potential PET-OMat, finite-difference Hessian to precondition DFT's relaxation (68 atoms): 22 s on 4 vCPUs (AMD EPYC).", "VASP, optB88-vdW relaxation, unfinished (68 atoms, 12 k-points, spin-polarised): 5.0 h on 32 vCPUs (AMD EPYC).", "Together these used 302 vCPU-hours."]}}